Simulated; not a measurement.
{"formula": "YbTaO4", "space_group": "C2/c", "property": "electronic permittivity and Born charges", "method": {"name": "HSE06 perturbation theory, with the ions held, on the structure from r²SCAN, in its magnetic order", "program": "dft", "known_error": "In our tests of HSE06 on 15 magnetic insulators, beside four in which it gave no value or didn't finish, the electronic permittivity was typically 6% from the measured one, and no crystal's mean error was much over 10%, except in two compounds of Eu, whose values were 20 and 51% too high."}, "notes": ["The indices and the reflectance, at normal incidence, hold well below the gap and above the vibrations, and the polarisability is by Clausius and Mossotti's relation. A single permittivity is a mean over directions, and the single index and the reflectance follow from the mean electronic permittivity. The principal indices are listed lowest first, and the birefringence is their spread.", "Tensors have x along a and y in the plane of a and b, and a Born tensor is that of the atom at its site's listed position, with a row for each direction of the field. An element's sites are numbered in the structure's order.", "The structure's stability wasn't tested in HSE06.", "The values leave out spin–orbit coupling.", "The remaining notes are on the crystal's structure and ground state.", "r²SCAN binds trivalent Yb too weakly, by about 0.6 eV for each Yb atom beyond its usual error, and divalent YbCl₂ by 0.4, in our tests against measurement. It also puts Yb's filled 4f levels too high, which narrows the gap of a compound of divalent Yb or closes it.", "Beside the open 4f shell of trivalent Ce, Eu or Yb, the gap in r²SCAN usually opens at the 4f levels, and was 4 to 8 times too narrow in our tests on five oxides.", "With spin–orbit coupling a gap in r²SCAN is usually too narrow, so it needn't be nearer the real one than the gap without.", "r²SCAN can choose the wrong magnetic order, or give one to a crystal that really has none."], "caution": "Some of these results are doubtful; see the notes after them.", "values": {"electronic_permittivity": 4.19, "refractive_index": 2.05, "principal_refractive_indices": [2.005, 2.022, 2.113], "birefringence": 0.109, "reflectance_below_the_gap": 0.118, "electronic_polarisability_Å3_per_formula_unit": 8.77, "electronic_permittivity_tensor": [[4.32, 0, -0.21], [0, 4.09, 0], [-0.21, 0, 4.16]], "born_charges_e": [{"site": "Yb", "mean": 4.08, "tensor": [[4.3, 0, 0.02], [0, 3.82, 0], [0.35, 0, 4.13]]}, {"site": "Ta", "mean": 5.62, "tensor": [[5.91, 0, -0.76], [0, 5.53, 0], [-1.17, 0, 5.44]]}, {"site": "O1", "mean": -2.43, "tensor": [[-3.19, 0.93, 0.31], [0.93, -2.54, -0.51], [0.36, -0.42, -1.56]]}, {"site": "O2", "mean": -2.42, "tensor": [[-1.91, 0.21, 0.06], [0.13, -2.14, -0.52], [0.05, -0.58, -3.22]]}]}, "structure": {"cell": {"a": 6.937, "b": 10.814, "c": 5.037, "beta": 131.05}, "sites": [["Yb", "4e", 0, 0.1308, 0.25], ["Ta", "4e", 0, 0.6038, 0.25], ["O", "8f", 0.1614, 0.2876, 0.6629], ["O", "8f", 0.2448, 0.4693, 0.2149]], "relaxed_in": "r²SCAN", "starting_structure": "a calculated one from the Materials Project"}, "ground_state": {"method": "r²SCAN", "program": "dft", "energy_above_hull_meV_per_atom": 0, "magnetic_order": "ferromagnetic", "kind_of_order_is_decided_in_this_method": false}, "notes_on_the_results": {"notes": ["Where the gap without exact exchange is narrow or closed, as it is here, HSE06's electronic permittivity can be far off.", "The remaining notes are on the crystal's structure and ground state.", "The magnetic order is undecided, since the lowest states are too close to rank with confidence.", "The gap depends on the order: in r²SCAN and on the same k-points, another state, with opposed spins and no net moment, has a gap that is 0.12 eV wider."]}, "run_times": {"this_property": ["HSE06 single point (12 atoms, 60 k-points, spin-polarised): 4.2 min on 16 vCPUs (Intel Xeon).", "HSE06 DFPT permittivity and Born charges with their ground state (12 atoms, 60 k-points, spin-polarised): 18 min on 32 vCPUs (Intel Xeon).", "Together these used 10 vCPU-hours."]}}